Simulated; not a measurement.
{"material": "MgAu on c-BN(110)", "family": "contacts to nitride semiconductors", "design": {"semiconductor": "c-BN", "face": "(110)", "contact": "MgAu"}, "name": "MgAu on c-BN(110)", "semiconductor": "c-BN", "semiconductor_face": "(110)", "contact": "MgAu", "contact_structure": "relaxed from COD 1510230", "contact_space_group": "Pm-3m", "spin": "none, so any magnetic order is left out", "terminating_element": null, "segregated_element": null, "method": "Periodic cells of alternating semiconductor and contact, each with two interfaces and its own orientation of the contact, which takes the strain. The learned potential PET-MAD chose each cell's endings and arrangement. Our DFT code then relaxed all but the semiconductor's middle in r²SCAN (PAW, 480 eV). A barrier joins r²SCAN's Fermi level to the bulk's HSE06 band edges through the electrostatic potential in that middle, with spin–orbit coupling in the valence edge. It and the interface energy are means of the cell's two interfaces. The interface energy is against the bulk semiconductor and the strained contact, whose strain energy is the learned potential's, at the chemical potentials given, which are in the middle of any range that is left free, and against the pure element for any added atoms. That with no reservoir has each cell at the potentials that favour it least, of those that the two crystals allow. A relaxation has settled once its forces are under 0.12 eV/Å and the next step promises under 0.03 eV, or once they are under 0.35 eV/Å and two steps have gained under 0.03 eV.", "check_against_measurements": {"summary": "This method failed its comparison with measurements on such contacts. Against published electron barriers of 13 contacts on GaN and AlN, it was 1.16 eV off (root mean square), though studies of n-type and p-type layers differ by more than that among themselves. Within one study, the difference between two contacts was 1.00 eV off, which is worse than the 0.42 eV of predicting none. AlGaN₂, BN, most compounds and interface energies are unchecked. That comparison came before the search was made to favour stoichiometric faces, and a rerun of most of its cases was still worse than predicting none. The calculated gaps of GaN and AlN are 3.15 and 5.61 eV, against a measured 3.43 (Liu et al., MRS Proceedings) and 6.02 (Physical Review B 82, 075208, 2010). So these values are this method's, and aren't known to be a real contact's.", "properties": {}}, "notes": ["with one cell, the barrier is that of the arrangement found, and another search could give a different one", "every interface is clean and at 0 K; the search lets the outer 3 to 4 Å of each crystal mix, which for a reactive metal can take up most or all of the contact, as that may be only 11 Å thick", "the search is short and can miss the lowest arrangement, and the barriers have no image lowering or band bending", "the k-mesh is shifted to leave out the zone's centre, so states at a band's very edge aren't sampled; a negative barrier means that the Fermi level lies in the band, and its size is rough", "VASP supplied the band edges' small steps from the k-mesh to the true extrema, and the spin–orbit shift", "in choosing the cells, any more or less N than a stoichiometric face has was priced at whichever end of the semiconductor's range of chemical potentials favours it least"], "electron_barrier_eV": 1.83, "hole_barrier_eV": 3.95, "hse06_band_gap_eV": 5.78, "interface_energy_J_per_m2": 3.41, "interface_energy_with_no_reservoir_J_per_m2": 3.5, "values_are": "means over the cells", "cells_without_a_result": 0, "barrier_standard_error_eV": 0.27, "barrier_standard_error_is": "from the 0.27 eV by which such a contact's cells usually scatter", "chemical_potentials_against_the_elements_eV": {"B": -1.32, "N": -1.32, "Mg": -0.61, "Au": -0.61}, "cells": [{"contact_face": "(100)", "contact_strains_percent": [4.8, -1.2], "area_angstrom2": 55.4, "formula": "Au22B96Mg23N96", "electron_barrier_eV": 1.83, "hole_barrier_eV": 3.95, "interface_energy_J_per_m2": 3.41, "k_mesh": [4, 4, 1], "largest_force_eV_per_angstrom": 0.344, "relaxation_settled": true, "thickest_mixed_layer_angstrom": 0.0, "contact_atoms": 45, "contact_atoms_over_3.6_angstrom_from_the_semiconductors": 35, "structure_from_the_learned_potential": {"lattice_angstrom": [[0.0, 7.227, 0.0], [-7.665, 0.0, 0.0], [-2.767, -2.526, 36.135]], "species": ["Mg", "Mg", "Mg", "Mg", "Mg", "Au", "Au", "Au", "Au", "Au", "Au", "Mg", "Mg", "Mg", "Mg", "N", "N", "N", "N", "N", "N", "B", "B", "B", "B", "B", "B", "N", "N", "N", "N", "N", "N", "B", "B", "B", "B", "B", "B", "N", "N", "N", "N", "N", "N", "B", "B", "B", "B", "B", "B", "N", "N", "B", "N", "N", "B", "N", "B", "B", "N", "B", "B", "N", "N", "N", "N", "N", "B", "N", "B", "B", "B", "B", "B", "N", "N", "N", "N", "N", "N", "B", "B", "B", "B", "B", "B", "N", "N", "N", "N", "N", "N", "B", "B", "B", "B", "B", "B", "N", "N", "N", "N", "N", "N", "B", "B", "B", "B", "B", "B", "N", "N", "N", "N", "N", "N", "B", "B", "B", "B", "B", "B", "N", "N", "N", "N", "N", "N", "B", "B", "B", "B", "B", "B", "N", "N", "N", "N", "N", "N", "B", "B", "B", "B", "B", "B", "B", "B", "B", "B", "B", "N", "N", "N", "N", "N", "B", "N", "N", "B", "B", "N", "B", "B", "N", "N", "B", "B", "N", "N", "B", "B", "B", "B", "B", "N", "N", "B", "N", "N", "N", "N", "B", "B", "B", "B", "N", "B", "B", "N", "N", "N", "N", "N", "B", "B", "B", "B", "B", "N", "B", "N", "N", "N", "N", "N", "Mg", "Mg", "Mg", "Mg", "Au", "Au", "Au", "Au", "Au", "Au", "Mg", "Mg", "Mg", "Mg", "Mg", "Au", "Au", "Au", "Au", "Au", "Mg", "Mg", "Mg", "Mg", "Mg", "Au", "Au", "Au", "Au", "Au"], "cartesian_positions_angstrom": [[-3.645, 6.368, -14.96], [-0.629, 0.385, -14.952], [-5.075, 2.036, -14.929], [-2.048, 3.297, -14.921], [-6.678, 4.824, -14.886], [-5.777, 0.009, -13.324], [-1.604, 5.548, -13.318], [-7.606, 2.297, -13.267], [-4.102, 4.191, -13.284], [-2.838, 1.217, -13.063], [-6.723, 4.752, -12.213], [-5.26, 2.361, -11.802], [-0.347, 0.016, -11.692], [-1.891, 3.334, -11.647], [-3.831, 6.418, -11.612], [-5.116, 2.564, -9.636], [-0.014, 6.26, -9.637], [-2.574, 6.201, -9.618], [-5.081, 6.215, -9.618], [-2.548, 2.613, -9.616], [-0.014, 2.583, -9.582], [-6.385, 5.545, -9.43], [-1.281, 5.557, -9.363], [-3.827, 1.926, -9.35], [-6.406, 1.927, -9.327], [-1.28, 1.933, -9.317], [-3.835, 5.53, -9.305], [-6.4, 4.469, -8.373], [-1.283, 4.467, -8.347], [-6.395, 0.828, -8.34], [-3.834, 0.843, -8.34], [-3.841, 4.441, -8.331], [-1.291, 0.836, -8.328], [-0.007, 3.585, -8.304], [-5.125, 3.592, -8.312], [-5.111, 7.19, -8.304], [-2.568, 7.189, -8.288], [-0.008, 7.186, -8.29], [-2.556, 3.584, -8.287], [-5.125, 2.691, -7.045], [-5.118, 6.306, -7.032], [-0.004, 6.299, -7.029], [-0.0, 2.687, -7.026], [-2.563, 6.301, -7.022], [-2.555, 2.686, -7.026], [-6.391, 5.413, -6.994], [-1.281, 5.414, -6.98], [-1.28, 1.792, -6.967], [-3.84, 1.803, -6.988], [-6.391, 1.786, -6.982], [-3.844, 5.418, -6.974], [-6.394, 4.503, -5.753], [-1.279, 0.873, -5.742], [-7.665, -0.015, -5.729], [-3.836, 0.889, -5.756], [-1.284, 4.5, -5.745], [-0.003, 3.605, -5.732], [-6.396, 0.885, -5.746], [-5.115, -0.003, -5.736], [-5.117, 3.608, -5.738], [-3.835, 4.502, -5.75], [-2.558, 3.6, -5.726], [-2.56, -0.006, -5.73], [-0.005, 6.311, -4.476], [-2.554, 2.691, -4.473], [-0.003, 2.698, -4.476], [-5.116, 2.696, -4.482], [-5.111, 6.314, -4.482], [-6.39, 5.417, -4.456], [-2.556, 6.313, -4.481], [-1.275, 1.794, -4.46], [-1.278, 5.413, -4.453], [-6.392, 1.798, -4.456], [-3.836, 1.799, -4.46], [-3.834, 5.414, -4.455], [-1.278, 4.517, -3.194], [-1.278, 0.903, -3.194], [-6.387, 4.517, -3.194], [-6.387, 0.903, -3.194], [-3.832, 4.517, -3.194], [-3.832, 0.903, -3.194], [0.0, 0.0, -3.194], [0.0, 3.613, -3.194], [-5.11, 0.0, -3.194], [-5.11, 3.613, -3.194], [-2.555, 0.0, -3.194], [-2.555, 3.613, -3.194], [0.0, 6.323, -1.916], [0.0, 2.71, -1.916], [-5.11, 6.323, -1.916], [-5.11, 2.71, -1.916], [-2.555, 6.323, -1.916], [-2.555, 2.71, -1.916], [-6.387, 1.807, -1.916], [-6.387, 5.42, -1.916], [-3.832, 1.807, -1.916], [-3.832, 5.42, -1.916], [-1.278, 1.807, -1.916], [-1.278, 5.42, -1.916], [-6.387, 0.903, -0.639], [-6.387, 4.517, -0.639], [-3.832, 0.903, -0.639], [-3.832, 4.517, -0.639], [-1.278, 0.903, -0.639], [-1.278, 4.517, -0.639], [-5.11, 3.613, -0.639], [-5.11, 7.227, -0.639], [-2.555, 3.613, -0.639], [-2.555, 7.227, -0.639], [0.0, 3.613, -0.639], [0.0, 7.227, -0.639], [-5.11, 2.71, 0.639], [-5.11, 6.323, 0.639], [-2.555, 2.71, 0.639], [-2.555, 6.323, 0.639], [-7.665, 2.71, 0.639], [-7.665, 6.323, 0.639], [-3.832, 5.42, 0.639], [-3.832, 1.807, 0.639], [-1.278, 5.42, 0.639], [-1.278, 1.807, 0.639], [-6.387, 5.42, 0.639], [-6.387, 1.807, 0.639], [-3.832, 4.517, 1.916], [-3.832, 0.903, 1.916], [-1.278, 4.517, 1.916], [-1.278, 0.903, 1.916], [-6.387, 4.517, 1.916], [-6.387, 0.903, 1.916], [-2.555, 0.0, 1.916], [-2.555, 3.613, 1.916], [0.0, 0.0, 1.916], [0.0, 3.613, 1.916], [-5.11, 0.0, 1.916], [-5.11, 3.613, 1.916], [-2.555, 6.323, 3.194], [-2.555, 2.71, 3.194], [0.0, 6.323, 3.194], [0.0, 2.71, 3.194], [-5.11, 6.323, 3.194], [-5.11, 2.71, 3.194], [-1.278, 1.807, 3.194], [-1.278, 5.42, 3.194], [-6.387, 1.807, 3.194], [-6.387, 5.42, 3.194], [-3.832, 1.807, 3.194], [-3.832, 5.42, 3.194], [-7.662, 3.61, 4.462], [-5.121, -0.003, 4.454], [-2.556, 0.0, 4.456], [-2.555, 3.606, 4.462], [-5.11, 3.609, 4.457], [-6.393, 0.896, 4.472], [-1.277, 4.505, 4.472], [-3.841, 0.893, 4.479], [-6.387, 4.506, 4.479], [-1.281, 0.896, 4.475], [-0.002, 0.001, 4.461], [-3.833, 4.506, 4.478], [-5.115, 6.301, 5.741], [-1.274, 1.796, 5.735], [-3.832, 5.408, 5.733], [0.0, 2.691, 5.74], [-6.398, 5.411, 5.733], [-3.838, 1.805, 5.73], [-2.556, 2.69, 5.745], [-2.558, 6.306, 5.742], [-1.272, 5.417, 5.73], [-6.388, 1.798, 5.732], [-5.114, 2.703, 5.748], [0.001, 6.314, 5.756], [-2.556, 3.61, 6.966], [-5.111, -0.008, 6.967], [-2.551, -0.01, 6.986], [-0.005, 3.603, 6.97], [-5.114, 3.618, 6.975], [-3.836, 0.884, 7.022], [-3.83, 4.499, 7.02], [0.002, -0.014, 7.017], [-1.276, 0.882, 7.033], [-1.28, 4.505, 7.02], [-6.383, 0.88, 7.029], [-6.399, 4.5, 7.031], [-3.838, 1.788, 8.274], [-3.822, 5.398, 8.287], [-1.281, 1.776, 8.294], [-6.388, 1.773, 8.3], [-2.568, 2.655, 8.305], [-6.408, 5.407, 8.304], [-1.271, 5.403, 8.309], [-0.003, 2.642, 8.313], [-5.105, 2.659, 8.318], [-5.115, 6.249, 8.326], [-2.549, 6.277, 8.352], [-0.008, 6.282, 8.381], [-5.116, 0.129, 9.284], [-2.548, 3.733, 9.306], [-0.011, 3.723, 9.309], [-5.095, 3.73, 9.335], [-2.565, 0.158, 9.349], [-1.284, 4.374, 9.572], [-0.005, 0.085, 9.554], [-3.816, 4.413, 9.604], [-6.352, 0.826, 9.598], [-3.857, 0.804, 9.592], [-6.386, 4.361, 9.608], [-1.31, 0.879, 9.609], [-5.115, 1.018, 11.562], [-3.135, 5.154, 11.593], [-1.623, 1.868, 11.63], [-6.497, 4.169, 11.761], [-0.301, 6.557, 11.882], [-4.06, 3.023, 13.003], [-5.362, 6.016, 13.24], [-2.82, 0.124, 13.256], [-1.163, 4.174, 13.244], [-7.069, 1.805, 13.281], [-0.266, 6.621, 14.705], [-6.313, 3.834, 14.856], [-3.304, 5.12, 14.856], [-1.868, 2.204, 14.878], [-4.883, 0.966, 14.875], [-5.64, 5.977, 16.412], [-4.074, 3.035, 16.5], [-2.533, 0.064, 16.443], [-0.996, 4.466, 16.398], [-7.203, 1.582, 16.398], [-6.399, 3.758, 17.998], [-4.845, 0.853, 18.017], [-3.32, 5.182, 18.048], [-1.779, 2.296, 18.047], [-0.26, 6.645, 18.007], [-5.631, 5.928, 19.55], [-4.09, 2.954, 19.624], [-2.515, 0.11, 19.66], [-1.044, 4.496, 19.648], [-7.138, 1.626, 19.611]]}, "structure_relaxed_in_r2scan": {"lattice_angstrom": [[0.0, 7.227, 0.0], [-7.665, 0.0, 0.0], [-2.85, -2.474, 35.841]], "species": ["Mg", "Mg", "Mg", "Mg", "Mg", "Au", "Au", "Au", "Au", "Au", "Au", "Mg", "Mg", "Mg", "Mg", "N", "N", "N", "N", "N", "N", "B", "B", "B", "B", "B", "B", "N", "N", "N", "N", "N", "N", "B", "B", "B", "B", "B", "B", "N", "N", "N", "N", "N", "N", "B", "B", "B", "B", "B", "B", "N", "N", "B", "N", "N", "B", "N", "B", "B", "N", "B", "B", "N", "N", "N", "N", "N", "B", "N", "B", "B", "B", "B", "B", "N", "N", "N", "N", "N", "N", "B", "B", "B", "B", "B", "B", "N", "N", "N", "N", "N", "N", "B", "B", "B", "B", "B", "B", "N", "N", "N", "N", "N", "N", "B", "B", "B", "B", "B", "B", "N", "N", "N", "N", "N", "N", "B", "B", "B", "B", "B", "B", "N", "N", "N", "N", "N", "N", "B", "B", "B", "B", "B", "B", "N", "N", "N", "N", "N", "N", "B", "B", "B", "B", "B", "B", "B", "B", "B", "B", "B", "N", "N", "N", "N", "N", "B", "N", "N", "B", "B", "N", "B", "B", "N", "N", "B", "B", "N", "N", "B", "B", "B", "B", "B", "N", "N", "B", "N", "N", "N", "N", "B", "B", "B", "B", "N", "B", "B", "N", "N", "N", "N", "N", "B", "B", "B", "B", "B", "N", "B", "N", "N", "N", "N", "N", "Mg", "Mg", "Mg", "Mg", "Au", "Au", "Au", "Au", "Au", "Au", "Mg", "Mg", "Mg", "Mg", "Mg", "Au", "Au", "Au", "Au", "Au", "Mg", "Mg", "Mg", "Mg", "Mg", "Au", "Au", "Au", "Au", "Au"], "cartesian_positions_angstrom": [[-3.596, 6.419, -14.787], [-0.586, 0.402, -14.788], [-4.996, 2.114, -14.791], [-2.013, 3.356, -14.758], [-6.64, 4.852, -14.645], [-5.802, 0.038, -13.282], [-1.537, 5.584, -13.16], [-7.5, 2.45, -13.249], [-4.089, 4.298, -13.136], [-2.695, 1.258, -12.968], [-6.727, 4.708, -11.757], [-5.163, 2.361, -11.756], [-0.255, 0.073, -11.592], [-1.828, 3.379, -11.563], [-3.858, 6.576, -11.529], [-5.117, 2.622, -9.606], [-0.046, 6.381, -9.569], [-2.58, 6.278, -9.566], [-5.067, 6.297, -9.585], [-2.536, 2.695, -9.561], [-0.019, 2.633, -9.54], [-6.404, 5.53, -9.694], [-1.284, 5.625, -9.387], [-3.822, 1.958, -9.41], [-6.405, 1.942, -9.371], [-1.277, 1.974, -9.319], [-3.844, 5.584, -9.305], [-6.391, 4.524, -8.376], [-1.273, 4.528, -8.332], [-6.382, 0.886, -8.303], [-3.826, 0.911, -8.314], [-3.84, 4.491, -8.304], [-1.293, 0.896, -8.29], [0.014, 3.645, -8.352], [-5.136, 3.621, -8.362], [-5.102, 7.231, -8.347], [-2.57, 7.244, -8.311], [0.002, 7.244, -8.314], [-2.547, 3.636, -8.315], [-5.117, 2.714, -7.028], [-5.116, 6.335, -7.028], [-0.001, 6.33, -7.024], [-0.0, 2.717, -7.023], [-2.564, 6.322, -7.014], [-2.561, 2.726, -7.011], [-6.389, 5.418, -7.055], [-1.274, 5.434, -7.004], [-1.285, 1.83, -6.995], [-3.837, 1.824, -7.009], [-6.388, 1.815, -7.003], [-3.851, 5.433, -6.987], [-6.387, 4.512, -5.754], [-1.285, 0.903, -5.751], [-7.666, -0.001, -5.747], [-3.835, 0.905, -5.75], [-1.275, 4.52, -5.745], [0.003, 3.614, -5.753], [-6.393, 0.906, -5.738], [-5.118, 0.004, -5.748], [-5.113, 3.619, -5.754], [-3.835, 4.518, -5.74], [-2.555, 3.625, -5.746], [-2.561, 0.004, -5.749], [-0.012, 6.326, -4.468], [-2.558, 2.714, -4.475], [-0.001, 2.711, -4.469], [-5.114, 2.713, -4.477], [-5.112, 6.322, -4.472], [-6.396, 5.424, -4.476], [-2.555, 6.329, -4.475], [-1.28, 1.806, -4.471], [-1.282, 5.418, -4.465], [-6.388, 1.811, -4.462], [-3.836, 1.809, -4.468], [-3.833, 5.422, -4.463], [-1.278, 4.517, -3.194], [-1.278, 0.903, -3.194], [-6.387, 4.517, -3.194], [-6.387, 0.903, -3.194], [-3.832, 4.517, -3.194], [-3.832, 0.903, -3.194], [0.0, 0.0, -3.194], [0.0, 3.613, -3.194], [-5.11, 0.0, -3.194], [-5.11, 3.613, -3.194], [-2.555, 0.0, -3.194], [-2.555, 3.613, -3.194], [0.0, 6.323, -1.916], [0.0, 2.71, -1.916], [-5.11, 6.323, -1.916], [-5.11, 2.71, -1.916], [-2.555, 6.323, -1.916], [-2.555, 2.71, -1.916], [-6.387, 1.807, -1.916], [-6.387, 5.42, -1.916], [-3.832, 1.807, -1.916], [-3.832, 5.42, -1.916], [-1.278, 1.807, -1.916], [-1.278, 5.42, -1.916], [-6.387, 0.903, -0.639], [-6.387, 4.517, -0.639], [-3.832, 0.903, -0.639], [-3.832, 4.517, -0.639], [-1.278, 0.903, -0.639], [-1.278, 4.517, -0.639], [-5.11, 3.613, -0.639], [-5.11, 7.227, -0.639], [-2.555, 3.613, -0.639], [-2.555, 7.227, -0.639], [0.0, 3.613, -0.639], [0.0, 7.227, -0.639], [-5.11, 2.71, 0.639], [-5.11, 6.323, 0.639], [-2.555, 2.71, 0.639], [-2.555, 6.323, 0.639], [-7.665, 2.71, 0.639], [-7.665, 6.323, 0.639], [-3.832, 5.42, 0.639], [-3.832, 1.807, 0.639], [-1.278, 5.42, 0.639], [-1.278, 1.807, 0.639], [-6.387, 5.42, 0.639], [-6.387, 1.807, 0.639], [-3.832, 4.517, 1.916], [-3.832, 0.903, 1.916], [-1.278, 4.517, 1.916], [-1.278, 0.903, 1.916], [-6.387, 4.517, 1.916], [-6.387, 0.903, 1.916], [-2.555, 0.0, 1.916], [-2.555, 3.613, 1.916], [0.0, 0.0, 1.916], [0.0, 3.613, 1.916], [-5.11, 0.0, 1.916], [-5.11, 3.613, 1.916], [-2.555, 6.323, 3.194], [-2.555, 2.71, 3.194], [0.0, 6.323, 3.194], [0.0, 2.71, 3.194], [-5.11, 6.323, 3.194], [-5.11, 2.71, 3.194], [-1.278, 1.807, 3.194], [-1.278, 5.42, 3.194], [-6.387, 1.807, 3.194], [-6.387, 5.42, 3.194], [-3.832, 1.807, 3.194], [-3.832, 5.42, 3.194], [-7.662, 3.611, 4.466], [-5.111, -0.005, 4.468], [-2.551, -0.003, 4.469], [-2.556, 3.615, 4.47], [-5.108, 3.61, 4.472], [-6.384, 0.901, 4.472], [-1.274, 4.516, 4.469], [-3.832, 0.902, 4.475], [-6.385, 4.514, 4.473], [-1.278, 0.905, 4.469], [-0.001, -0.003, 4.481], [-3.835, 4.525, 4.478], [-5.124, 6.319, 5.748], [-1.274, 1.799, 5.754], [-3.837, 5.434, 5.752], [0.003, 2.701, 5.74], [-6.398, 5.413, 5.758], [-3.832, 1.804, 5.754], [-2.556, 2.707, 5.748], [-2.551, 6.324, 5.75], [-1.272, 5.418, 5.756], [-6.386, 1.801, 5.754], [-5.107, 2.706, 5.75], [0.001, 6.32, 5.767], [-2.553, 3.63, 7.001], [-5.124, 0.006, 6.999], [-2.551, 0.01, 7.013], [-0.001, 3.609, 7.006], [-5.101, 3.623, 7.011], [-3.839, 0.897, 7.023], [-3.827, 4.534, 7.018], [-0.001, -0.002, 7.069], [-1.28, 0.904, 7.031], [-1.271, 4.523, 7.028], [-6.389, 0.906, 7.032], [-6.389, 4.506, 7.034], [-3.846, 1.809, 8.322], [-3.817, 5.436, 8.327], [-1.276, 1.805, 8.329], [-6.386, 1.799, 8.351], [-2.571, 2.683, 8.291], [-6.403, 5.42, 8.362], [-1.264, 5.436, 8.366], [-0.001, 2.68, 8.309], [-5.104, 2.699, 8.314], [-5.11, 6.291, 8.318], [-2.545, 6.33, 8.34], [0.001, 6.311, 8.376], [-5.116, 0.165, 9.311], [-2.562, 3.763, 9.325], [-0.016, 3.743, 9.371], [-5.098, 3.743, 9.409], [-2.552, 0.202, 9.393], [-1.302, 4.419, 9.551], [-0.004, 0.089, 9.7], [-3.821, 4.491, 9.574], [-6.341, 0.878, 9.597], [-3.85, 0.85, 9.581], [-6.386, 4.416, 9.604], [-1.309, 0.945, 9.59], [-5.16, 1.172, 11.538], [-3.138, 5.212, 11.582], [-1.527, 1.879, 11.6], [-6.439, 4.192, 11.764], [-0.301, 6.527, 11.778], [-3.954, 3.072, 12.973], [-5.36, 6.133, 13.156], [-2.793, 0.188, 13.198], [-1.136, 4.261, 13.237], [-7.096, 1.847, 13.308], [-0.282, 6.68, 14.669], [-6.3, 3.948, 14.79], [-3.308, 5.19, 14.783], [-1.87, 2.25, 14.836], [-4.888, 1.034, 14.804], [-5.602, 6.056, 16.321], [-4.08, 3.1, 16.37], [-2.602, 0.129, 16.359], [-1.039, 4.505, 16.342], [-7.193, 1.714, 16.317], [-6.407, 3.868, 17.905], [-4.872, 0.939, 17.93], [-3.34, 5.237, 17.952], [-1.812, 2.355, 17.99], [-0.271, 6.743, 17.883], [-5.658, 6.022, 19.49], [-4.156, 3.038, 19.53], [-2.547, 0.157, 19.548], [-1.062, 4.6, 19.545], [-7.15, 1.747, 19.505]]}}], "notes_on_the_results": {"notes": ["the search could add or remove atoms at the chemical potentials given, as if from a reservoir, and the interface energy includes what that gained; had the two crystals been their only source, with pure elements left over, the same cells would give 3.50 J/m², or less if those elements reacted in turn"]}, "run_times": ["structure search with the learned potential PET-MAD, 2 runs (121 to 237 atoms): 596 to 1,390 s each on 16 vCPUs (AMD EPYC).", "r²SCAN relaxation in our DFT code (237 atoms): 444 s on 16 vCPUs (Intel Xeon).", "r²SCAN single point in our DFT code (237 atoms): 1,227 s on 16 vCPUs (Intel Xeon)."]}